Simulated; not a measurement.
{"formula": "Cu6Hg3As4S12", "space_group": "R3", "property": "point defect", "of": {"defect": "Ge on As's site", "site": ["As", "3a", 0, 0, 0.3093]}, "method": {"name": "r²SCAN supercell at one k-point, searched from several starting structures in PBEsol, corrected for its size, and set against HSE06's band edges", "program": "VASP 6.6.1, with our DFT code for the band edges and the permittivity, and pydefect 0.10.1 for the correction"}, "notes": ["Only the nearest neighbours are listed, so longer bonds may be left out.", "The remaining notes are on the crystal's structure and ground state.", "r²SCAN puts Cu's and Ag's filled d levels too high, so such a compound's gap is typically 0.6 to 1.1 eV too narrow, and can close."], "caution": "Some of these results are doubtful; see the notes after them.", "values": {"host_band_gap_eV": 1.25, "stable_charges": [0, -1], "transition_levels": [{"charges": "0/-1", "above_valence_band_eV": 0.04, "below_conduction_band_eV": 1.21, "kind": "shallow acceptor"}], "formation_energy_with_fermi_level_at_valence_band_top_eV": {"0": 1.05, "-1": 1.09}, "formation_energy_with_fermi_level_in_mid_gap_eV": 0.47, "growth_for_these_energies": {"favours_the_defect": "most", "chemical_potentials_from_elements_at_0_K_eV": {"Ge": -0.74, "As": 0.0}, "in_equilibrium_with": ["the phases into which the crystal would decompose, in its place", "elemental As", "solid Cu₉As₄S₁₂ (structure by analogy)", "solid Cu₃GeS₄ from Alexandria"]}}, "structure": {"cell": {"a": 13.78, "c": 9.332}, "sites": [["Cu", "9b", 0.0347, 0.5964, 0], ["Cu", "9b", 0.0515, 0.1551, 0.6728], ["Hg", "9b", 0.109, 0.3638, 0.9971], ["As", "3a", 0, 0, 0.3093], ["As", "9b", 0.1698, 0.1164, 0.9906], ["S", "9b", 0.0386, 0.6099, 0.754], ["S", "9b", 0.0588, 0.1665, 0.4266], ["S", "9b", 0.11, 0.3448, 0.7197], ["S", "9b", 0.1933, 0.1295, 0.7486]], "relaxed_in": "r²SCAN", "starting_structure": "a measured one from the Crystallography Open Database"}, "ground_state": {"method": "r²SCAN", "program": "our DFT code", "energy_above_hull_meV_per_atom": 29, "magnetic_order": "none"}, "notes_on_the_results": {"notes": ["Charges from +1 to −1 were calculated, in a supercell of 50 atoms whose images lie 10.1 Å apart. There, at one mean-value k-point, away from Γ, VASP relaxed nine defect structures with PBEsol, and then, with r²SCAN, the best at each charge that the defect held. A relaxation stops, often at its first step in the second functional, once it is predicted to gain under 4 meV more in the first or 8 meV in the second, and that gain is counted. One that runs out of steps may have up to 50 meV left. The size correction (after Kumagai and Oba) uses a static permittivity of 15.3 to 15.5 by axis, from our DFT code's perturbation theory with r²SCAN. That functional gives this crystal a direct gap of only 0.53 eV, so the permittivity is a rough one, from a coarse k-mesh that avoids the points of high symmetry. Of two sites it is on the one that is lowest at a charge of −1, by 0.09 eV in PBEsol. Its other charges were started only there, and on another site its levels may differ.", "Aligned by the mean electrostatic potential, HSE06's valence-band top lies 0.53 eV below r²SCAN's, and its conduction-band bottom 0.17 eV above r²SCAN's, whose gap is 0.54 eV with the supercell's settings. These values leave out spin–orbit coupling, which hardly changes the ground state's gap. Unless it is said below, a deep level stays put while those edges move, so its depth changes by that edge's shift.", "The level (0/−1) is shallow: no deeper state of its hole was found by a search that began in PBEsol, and a hydrogen-like model with a calculated band mass of 0.71 free-electron masses binds it by roughly 0.041 eV.", "At a charge of −1, it has 3 S at 2.37 Å, where As had 3 S at 2.29 Å.", "These energies put the crystal 29 meV per atom above its competing phases of other formulas, which is within the functional's error, so it is taken as level with them, which narrows the chemical potentials' range or fixes them.", "With the Fermi level less than 0.16 eV below the conduction-band bottom its energy is below zero, so it would form until it had pushed the Fermi level back."], "on_the_method": {"known_error": "Twenty donors' levels were 0.15 eV from measured ones on average, but the seven deeper than 0.1 eV were 0.4 off and the worst 1.4; formation energies were 0.5 eV off for Schottky and Frenkel pairs, nearly all in halides, and a like calculation of neutral oxygen vacancies was 0.8 eV off."}}, "run_times": {"this_property": ["Our DFT code, HSE06 single point with band energies (25 atoms, 28 k-points, bands at 2 k-points): 4.8 min on 16 vCPUs (AMD EPYC).", "Our DFT code, r²SCAN single point with band energies (25 atoms, 54 k-points, bands at 4 k-points): 15 s on 16 vCPUs (AMD EPYC).", "Our DFT code, r²SCAN DFPT permittivity and Born charges with their ground state (25 atoms, 3×3×3 k-mesh): 11 min on 16 vCPUs (AMD EPYC).", "Our DFT code, r²SCAN DFPT Γ-point phonons with their ground state (25 atoms, 3×3×3 k-mesh): 2.9 min on 16 vCPUs (AMD EPYC).", "pydefect, finite-size charge corrections, 8 runs: 2 to 3 s each on 4 vCPUs (AMD EPYC), summing to 17 s.", "Its runs, timed or not, include those on the perfect crystal, and any on an element, but not those behind its hull of competing phases."]}}